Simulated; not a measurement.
{"formula": "Ba2AgGa", "space_group": "R3m", "property": "magnetic ground state among collinear orders", "method": {"name": "r²SCAN+rVV10", "program": "dft", "known_error": "On metals with no moment on V to Ni or in an f shell in our tests, it told rightly whether a magnet has a net moment or is an antiferromagnet in 4 of 7, gave moments to 7 of 18 that have no magnetic order, and made weak magnets' moments several times too large. Its competing phases and elements may have used any of our builds. Put on one zero, their energies agreed within 0.13 meV per atom in nine of ten, but about one magnetic run in fifty ended in another state."}, "notes": ["The moments are spins alone, and a site's is that within a sphere whose radius is about 0.4 of its atom's shortest bond.", "The polarisation is averaged over about 0.1 eV."], "caution": "Some of these results are doubtful; see the notes after them.", "structure": {"cell": {"a": 4.729, "c": 24.636}, "sites": [["Ba", "3a", 0, 0, 0], ["Ba", "3a", 0, 0, 0.1685], ["Ag", "3a", 0, 0, 0.4175], ["Ga", "3a", 0, 0, 0.7509]], "relaxed_in": "r²SCAN+rVV10", "starting_structure": "a calculated one from the Alexandria database"}, "values": {"magnetic_order": "ferromagnetic", "kind_of_order_is_decided_in_this_method": false, "net_moment_μB_per_formula_unit": 0.17, "magnetisation_T": 0.013, "site_moments_μB": {"Ga": -0.07}, "spin_polarisation_at_fermi_level_percent": 54, "list_of_orders": [{"order": "parallel spins", "energy_meV_per_magnetic_atom": 0}, {"order": "no moments", "energy_meV_per_magnetic_atom": 18.9}]}, "ground_state": {"method": "r²SCAN+rVV10", "program": "dft", "energy_above_hull_meV_per_atom": 52}, "notes_on_the_results": {"notes": ["By their coarse meshes of k-points, the list's energies can be several meV off.", "The magnetic order is undecided, since no order with opposed spins was tried. The values are for parallel spins. DFT often gives a metal weak moments that the real one lacks, so this one's may not be real.", "This is the lowest state found from two collinear starts. The list's distances and energies, per Ga, are from rougher runs with fewer k-points, on the structure relaxed from parallel spins. With the two compared states relaxed and with the full k-points, the best other state lies 10.1 meV per Ga higher."]}}